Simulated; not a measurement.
{"series": "A free film of polar orthorhombic (Pca2₁) HfO2 with (110) faces, 8 layers of cations thick, at its crystal's own lattice, with n × (O added as a peroxide) on each face of the cell", "what_changes": "the number n", "about": "These values are gathered from the members' own records, and the series may have further members that aren't given here. A pair of members is compared in the methods that have both. The methods disagree on it if two put it in opposite orders, each by more than any stated margin, and it's otherwise too close to tell if one is within that margin. Signs are counted likewise. A percentage is null where the mean size is within the margin. Agreement between methods doesn't show that they're right.", "quantities": [{"quantity": "the mean surface energy of its two faces, against free O2 at 0 K, in J/m²", "methods_and_checks": ["Single points, in VASP unless another code is named, on r²SCAN+rVV10 structures that the learned potential PET-MAD searched, at 0 K with static nuclei. One-shot HSE06 is HSE06's energy and levels on r²SCAN+rVV10's orbitals, without self-consistency. It hasn't been checked against measurements. A search with twice the effort, from another seed, found a lower form, by over 0.02 J/m², in 3 of 34 films with an ending or moved ions that keep their phase. The largest gain was 0.09 J/m², or 8% of their mean surface energy. The records give the forms so found, but a film with no such start may have missed as much."], "members": [{"member": "n = 1", "r²SCAN+rVV10": 2.038, "r²SCAN": 1.84, "PBEsol": 1.642, "LDA": 1.68, "one-shot HSE06": 1.749, "HSE06": 1.74}, {"member": "n = 3", "r²SCAN+rVV10": 2.548, "r²SCAN": 2.431, "PBEsol": 2.11, "LDA": 1.906, "one-shot HSE06": 2.455}], "agreement": {"margin": 0.02, "all methods": {"on_each_member's_sign": {"agree": 2, "disagree": 0}, "on_each_pair's_order": {"agree": 1, "disagree": 0}}, "r²SCAN against r²SCAN+rVV10": {"on_each_member's_sign": {"agree": 2, "disagree": 0}, "on_each_pair's_order": {"agree": 1, "disagree": 0}, "mean_difference": -0.157, "mean_absolute_difference_as_percent_of_the_mean_size": 6.9, "mean_absolute_difference_in_changes_between_members_as_percent_of_their_mean_size": 15.9}, "PBEsol against r²SCAN+rVV10": {"on_each_member's_sign": {"agree": 2, "disagree": 0}, "on_each_pair's_order": {"agree": 1, "disagree": 0}, "mean_difference": -0.417, "mean_absolute_difference_as_percent_of_the_mean_size": 18.2, "mean_absolute_difference_in_changes_between_members_as_percent_of_their_mean_size": 8.2}, "LDA against r²SCAN+rVV10": {"on_each_member's_sign": {"agree": 2, "disagree": 0}, "on_each_pair's_order": {"agree": 1, "disagree": 0}, "mean_difference": -0.5, "mean_absolute_difference_as_percent_of_the_mean_size": 21.8, "mean_absolute_difference_in_changes_between_members_as_percent_of_their_mean_size": 55.7}, "one-shot HSE06 against r²SCAN+rVV10": {"on_each_member's_sign": {"agree": 2, "disagree": 0}, "on_each_pair's_order": {"agree": 1, "disagree": 0}, "mean_difference": -0.191, "mean_absolute_difference_as_percent_of_the_mean_size": 8.3, "mean_absolute_difference_in_changes_between_members_as_percent_of_their_mean_size": 38.4}}}, {"quantity": "the film's energy over the compound's usual crystal, against free O2 at 0 K, in meV per cation", "methods_and_checks": ["Single points, in VASP unless another code is named, on r²SCAN+rVV10 structures that the learned potential PET-MAD searched, at 0 K with static nuclei. One-shot HSE06 is HSE06's energy and levels on r²SCAN+rVV10's orbitals, without self-consistency. It hasn't been checked against measurements. A search with twice the effort, from another seed, found a lower form, by over 0.02 J/m², in 3 of 34 films with an ending or moved ions that keep their phase. The largest gain was 0.09 J/m², or 8% of their mean surface energy. The records give the forms so found, but a film with no such start may have missed as much."], "members": [{"member": "n = 1", "r²SCAN+rVV10": 625.1, "r²SCAN": 585.5, "PBEsol": 527.3, "LDA": 526.9, "one-shot HSE06": 569.8, "HSE06": 567.7}, {"member": "n = 3", "r²SCAN+rVV10": 770.1, "r²SCAN": 753.6, "PBEsol": 660.5, "LDA": 591.2, "one-shot HSE06": 770.7}], "agreement": {"margin": 3.0, "all methods": {"on_each_member's_sign": {"agree": 2, "disagree": 0}, "on_each_pair's_order": {"agree": 1, "disagree": 0}}, "r²SCAN against r²SCAN+rVV10": {"on_each_member's_sign": {"agree": 2, "disagree": 0}, "on_each_pair's_order": {"agree": 1, "disagree": 0}, "mean_difference": -28.1, "mean_absolute_difference_as_percent_of_the_mean_size": 4.0, "mean_absolute_difference_in_changes_between_members_as_percent_of_their_mean_size": 15.9}, "PBEsol against r²SCAN+rVV10": {"on_each_member's_sign": {"agree": 2, "disagree": 0}, "on_each_pair's_order": {"agree": 1, "disagree": 0}, "mean_difference": -104.0, "mean_absolute_difference_as_percent_of_the_mean_size": 14.9, "mean_absolute_difference_in_changes_between_members_as_percent_of_their_mean_size": 8.1}, "LDA against r²SCAN+rVV10": {"on_each_member's_sign": {"agree": 2, "disagree": 0}, "on_each_pair's_order": {"agree": 1, "disagree": 0}, "mean_difference": -139.0, "mean_absolute_difference_as_percent_of_the_mean_size": 19.9, "mean_absolute_difference_in_changes_between_members_as_percent_of_their_mean_size": 55.7}, "one-shot HSE06 against r²SCAN+rVV10": {"on_each_member's_sign": {"agree": 2, "disagree": 0}, "on_each_pair's_order": {"agree": 1, "disagree": 0}, "mean_difference": -27.4, "mean_absolute_difference_as_percent_of_the_mean_size": 4.0, "mean_absolute_difference_in_changes_between_members_as_percent_of_their_mean_size": 38.6}}}, {"quantity": "the film's gap, in eV", "methods_and_checks": ["Single points, in VASP unless another code is named, on r²SCAN+rVV10 structures that the learned potential PET-MAD searched, at 0 K with static nuclei. One-shot HSE06 is HSE06's energy and levels on r²SCAN+rVV10's orbitals, without self-consistency. The crystals' ionisation energies in HSE06, one-shot or self-consistent, against 9 from photoemission on oxides and GaN: 7% off on average (our mark is 10%), and 3 are too large in size; the changes between them are 71% off (mark 50%), and 24 of 27 go the right way. This missed our marks. A search with twice the effort, from another seed, found a lower form, by over 0.02 J/m², in 3 of 34 films with an ending or moved ions that keep their phase. The largest gain was 0.09 J/m², or 8% of their mean surface energy. The records give the forms so found, but a film with no such start may have missed as much. One-shot gaps are wider than self-consistent ones by 10% in TiO2, 32% in CeO2, and within 5% of them in our other compounds that had both."], "members": [{"member": "n = 1", "r²SCAN+rVV10": 4.08, "one-shot HSE06": 5.39, "HSE06": 5.24}, {"member": "n = 3", "r²SCAN+rVV10": 2.92, "one-shot HSE06": 4.5}], "agreement": {"margin": 0.05, "all methods": {"on_each_member's_sign": {"agree": 2, "disagree": 0}, "on_each_pair's_order": {"agree": 1, "disagree": 0}}, "one-shot HSE06 against r²SCAN+rVV10": {"on_each_member's_sign": {"agree": 2, "disagree": 0}, "on_each_pair's_order": {"agree": 1, "disagree": 0}, "mean_difference": 1.44, "mean_absolute_difference_as_percent_of_the_mean_size": 41.3, "mean_absolute_difference_in_changes_between_members_as_percent_of_their_mean_size": 23.3}}}, {"quantity": "the crystal's ionisation energy through the film's faces, as their mean, in eV", "methods_and_checks": ["Single points, in VASP unless another code is named, on r²SCAN+rVV10 structures that the learned potential PET-MAD searched, at 0 K with static nuclei. One-shot HSE06 is HSE06's energy and levels on r²SCAN+rVV10's orbitals, without self-consistency. The crystals' ionisation energies in HSE06, one-shot or self-consistent, against 9 from photoemission on oxides and GaN: 7% off on average (our mark is 10%), and 3 are too large in size; the changes between them are 71% off (mark 50%), and 24 of 27 go the right way. This missed our marks. A search with twice the effort, from another seed, found a lower form, by over 0.02 J/m², in 3 of 34 films with an ending or moved ions that keep their phase. The largest gain was 0.09 J/m², or 8% of their mean surface energy. The records give the forms so found, but a film with no such start may have missed as much. One-shot gaps are wider than self-consistent ones by 10% in TiO2, 32% in CeO2, and within 5% of them in our other compounds that had both."], "members": [{"member": "n = 1", "r²SCAN+rVV10": 6.74, "one-shot HSE06": 7.49, "HSE06": 7.45}, {"member": "n = 3", "r²SCAN+rVV10": 8.71, "one-shot HSE06": 9.46}], "agreement": {"margin": 0.05, "all methods": {"on_each_member's_sign": {"agree": 2, "disagree": 0}, "on_each_pair's_order": {"agree": 1, "disagree": 0}}, "one-shot HSE06 against r²SCAN+rVV10": {"on_each_member's_sign": {"agree": 2, "disagree": 0}, "on_each_pair's_order": {"agree": 1, "disagree": 0}, "mean_difference": 0.75, "mean_absolute_difference_as_percent_of_the_mean_size": 9.7, "mean_absolute_difference_in_changes_between_members_as_percent_of_their_mean_size": 0.0}}}, {"quantity": "the energy of the change from the bare film, against free O2 at 0 K, in eV for each (O added as a peroxide)", "methods_and_checks": ["Single points, in VASP unless another code is named, on r²SCAN+rVV10 structures that the learned potential PET-MAD searched, at 0 K with static nuclei. One-shot HSE06 is HSE06's energy and levels on r²SCAN+rVV10's orbitals, without self-consistency. It hasn't been checked against measurements. A search with twice the effort, from another seed, found a lower form, by over 0.02 J/m², in 3 of 34 films with an ending or moved ions that keep their phase. The largest gain was 0.09 J/m², or 8% of their mean surface energy. The records give the forms so found, but a film with no such start may have missed as much."], "members": [{"member": "n = 1", "r²SCAN+rVV10": -0.08, "r²SCAN": 0.04, "PBEsol": -0.093, "LDA": -0.439, "one-shot HSE06": 0.175, "HSE06": 0.171}, {"member": "n = 3", "r²SCAN+rVV10": 0.36, "r²SCAN": 0.462, "PBEsol": 0.325, "LDA": 0.025, "one-shot HSE06": 0.594}], "agreement": {"margin": 0.03, "all methods": {"on_each_member's_sign": {"agree": 0, "disagree": 1, "too_close_to_tell": 1}, "on_each_pair's_order": {"agree": 1, "disagree": 0}}, "r²SCAN against r²SCAN+rVV10": {"on_each_member's_sign": {"agree": 1, "disagree": 1}, "on_each_pair's_order": {"agree": 1, "disagree": 0}, "mean_difference": 0.111, "mean_absolute_difference_as_percent_of_the_mean_size": 50.5, "mean_absolute_difference_in_changes_between_members_as_percent_of_their_mean_size": 4.1}, "PBEsol against r²SCAN+rVV10": {"on_each_member's_sign": {"agree": 2, "disagree": 0}, "on_each_pair's_order": {"agree": 1, "disagree": 0}, "mean_difference": -0.024, "mean_absolute_difference_as_percent_of_the_mean_size": 10.9, "mean_absolute_difference_in_changes_between_members_as_percent_of_their_mean_size": 5.0}, "LDA against r²SCAN+rVV10": {"on_each_member's_sign": {"agree": 1, "disagree": 0, "too_close_to_tell": 1}, "on_each_pair's_order": {"agree": 1, "disagree": 0}, "mean_difference": -0.347, "mean_absolute_difference_as_percent_of_the_mean_size": 157.7, "mean_absolute_difference_in_changes_between_members_as_percent_of_their_mean_size": 5.5}, "one-shot HSE06 against r²SCAN+rVV10": {"on_each_member's_sign": {"agree": 1, "disagree": 1}, "on_each_pair's_order": {"agree": 1, "disagree": 0}, "mean_difference": 0.244, "mean_absolute_difference_as_percent_of_the_mean_size": 111.1, "mean_absolute_difference_in_changes_between_members_as_percent_of_their_mean_size": 4.8}}}, {"quantity": "the mean surface stress, in N/m", "methods_and_checks": ["Single points, in VASP unless another code is named, on r²SCAN+rVV10 structures that the learned potential PET-MAD searched, at 0 K with static nuclei. One-shot HSE06 is HSE06's energy and levels on r²SCAN+rVV10's orbitals, without self-consistency. It hasn't been checked against measurements. A search with twice the effort, from another seed, found a lower form, by over 0.02 J/m², in 3 of 34 films with an ending or moved ions that keep their phase. The largest gain was 0.09 J/m², or 8% of their mean surface energy. The records give the forms so found, but a film with no such start may have missed as much."], "members": [{"member": "n = 1", "r²SCAN+rVV10": -1.28}, {"member": "n = 3", "r²SCAN+rVV10": -3.75}]}, {"quantity": "the polar shift in the film's middle, as a percentage of the crystal's", "methods_and_checks": ["Single points, in VASP unless another code is named, on r²SCAN+rVV10 structures that the learned potential PET-MAD searched, at 0 K with static nuclei. One-shot HSE06 is HSE06's energy and levels on r²SCAN+rVV10's orbitals, without self-consistency. It hasn't been checked against measurements. A search with twice the effort, from another seed, found a lower form, by over 0.02 J/m², in 3 of 34 films with an ending or moved ions that keep their phase. The largest gain was 0.09 J/m², or 8% of their mean surface energy. The records give the forms so found, but a film with no such start may have missed as much."], "members": [{"member": "n = 1", "r²SCAN+rVV10": 91.0}, {"member": "n = 3", "r²SCAN+rVV10": 94.0}]}]}